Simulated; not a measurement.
{"formula": "CdZnSe2", "space_group": "Pmn2_1", "property": "electronic permittivity and Born charges", "method": {"name": "HSE06 perturbation theory, with the ions held, on the structure from r²SCAN+rVV10", "program": "dft", "known_error": "In our tests of HSE06 on 19 crystals without moments, the electronic permittivity was typically 2% from the measured one, and at worst 35% too low."}, "notes": ["The indices and the reflectance, at normal incidence, hold well below the gap and above the vibrations, and the polarisability is by Clausius and Mossotti's relation. A single permittivity is a mean over directions, and the single index and the reflectance follow from the mean electronic permittivity. The principal indices are listed lowest first, and the birefringence is their spread.", "Tensors have x along a and y in the plane of a and b, and a Born tensor is that of the atom at its site's listed position, with a row for each direction of the field. An element's sites are numbered in the structure's order.", "The structure's stability wasn't tested in HSE06.", "The remaining notes are on the crystal's structure and ground state.", "The gap in r²SCAN+rVV10 is typically 20 to 30% too narrow, by our tests."], "caution": "Some of these results are doubtful; see the notes after them.", "structure": {"cell": {"a": 4.119, "b": 7.26, "c": 6.751}, "sites": [["Cd", "2a", 0, 0.0935, 0], ["Zn", "2a", 0, 0.4228, 0.4973], ["Se", "2a", 0, 0.1042, 0.6106], ["Se", "2a", 0, 0.4351, 0.1325]], "relaxed_in": "r²SCAN+rVV10", "starting_structure": "a calculated one from the Alexandria database"}, "values": {"electronic_permittivity": 6.01, "refractive_index": 2.45, "principal_refractive_indices": [2.436, 2.457, 2.464], "birefringence": 0.028, "reflectance_below_the_gap": 0.177, "electronic_polarisability_Å3_per_formula_unit": 15.1, "electronic_permittivity_tensor": [[5.93, 0, 0], [0, 6.07, 0], [0, 0, 6.04]], "born_charges_e": [{"site": "Cd", "mean": 2.15, "tensor": [[2.03, 0, 0], [0, 2.2, -0.01], [0, -0.1, 2.21]]}, {"site": "Zn", "mean": 2.06, "tensor": [[2.04, 0, 0], [0, 2.01, -0.02], [0, -0.11, 2.13]]}, {"site": "Se1", "mean": -2.11, "tensor": [[-1.96, 0, 0], [0, -2.27, 0.06], [0, -0.01, -2.1]]}, {"site": "Se2", "mean": -2.1, "tensor": [[-2.12, 0, 0], [0, -1.94, 0.05], [0, 0.01, -2.23]]}]}, "ground_state": {"method": "r²SCAN+rVV10", "program": "dft", "energy_above_hull_meV_per_atom": 17, "magnetic_order": "none"}, "notes_on_the_results": {"notes": ["Where the gap without exact exchange is narrow or closed, as it is here, HSE06's electronic permittivity can be far off.", "The remaining notes are on the crystal's structure and ground state.", "Another structure of this formula, one built by analogy in space group I-42d, lies 13 meV per atom below the crystal."]}, "run_times": {"this_property": ["HSE06 single point (8 atoms, 54 k-points): 25 s on 16 vCPUs (AMD EPYC).", "HSE06 DFPT permittivity and Born charges with their ground state (8 atoms, 54 k-points, 360-point k-mesh for the field's response in a reduced basis, 18-point k-mesh for the exact exchange in that response): 11 min on 32 vCPUs (AMD EPYC).", "Together these used 6.2 vCPU-hours."]}}